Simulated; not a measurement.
{"formula": "Mg3ZnV8O16", "space_group": "C2", "property": "refractive index and optical absorption", "method": {"name": "r²SCAN+U by independent particles, moved to HSE06's gap, without excitons, local fields, phonons or spin–orbit coupling", "program": "dft", "known_error": "We have no test on magnets, and in our tests on 54 other crystals with direct gaps over 1.2 eV, it missed the refractive index measured below the gap by 3% on average."}, "notes": ["In a magnet one shift for all transitions is crude, and those within an ion's own shell, which colour many such crystals, are missing.", "But for a few atoms, the crystal's cell is nearly 2 copies of a smaller one. The smaller cell's bands and phonon branches are folded into this one's zone, so a gap may be direct, or a state or mode lie at Γ, only by that folding.", "The onsets share the error of HSE06's gap. In our tests on seven magnetic oxides of Ti or V, HSE06's gap was 0.9 to 2.2 eV wider than the measured one.", "The remaining notes are on the crystal's structure and ground state.", "In our tests on oxides, the gap in r²SCAN with a U missed measured ones by 0.5 eV on average, and was about as often too wide as too narrow.", "r²SCAN+U can choose the wrong magnetic order, or give one to a crystal that really has none.", "With a U, an order of the d orbitals can distort a crystal far more than it really does."], "structure": {"cell": {"a": 8.468, "b": 8.34, "c": 8.468, "beta": 90}, "sites": [["Mg", "2a", 0, 0, 0], ["Mg", "4c", 0.2499, 0.2499, 0.749], ["Zn", "2b", 0, 0.4998, 0.5], ["V", "4c", 0.124, 0.1249, 0.3745], ["V", "4c", 0.1238, 0.3755, 0.1258], ["V", "4c", 0.1241, 0.625, 0.874], ["V", "4c", 0.1239, 0.8753, 0.6252], ["O", "4c", 0.1115, 0.8857, 0.3807], ["O", "4c", 0.1118, 0.3854, 0.8806], ["O", "4c", 0.1196, 0.1146, 0.611], ["O", "4c", 0.12, 0.615, 0.1111], ["O", "4c", 0.1307, 0.1357, 0.1385], ["O", "4c", 0.1308, 0.6353, 0.6381], ["O", "4c", 0.1389, 0.3649, 0.3702], ["O", "4c", 0.1388, 0.8648, 0.8693]], "relaxed_in": "r²SCAN+U (U = 1 eV on V)", "starting_structure": "a guess, made by putting other elements into another crystal's structure, and relaxing or resizing it with learned potentials"}, "values": {"refractive_index_at_long_wavelengths": 2.1, "electronic_permittivity": 4.4, "refractive_index_at_589_nm": 2.21, "refractive_index_at_589_nm_by_polarisation": {"along c": 2.15, "along a": 2.16, "along b": 2.31}, "birefringence_at_long_wavelengths": 0.103, "birefringence_at_589_nm": 0.159, "abbe_number": 8.5, "onset_of_direct_absorption_at_1_per_μm_eV": 2.91, "onset_above_band_gap_eV": 0.12, "onset_of_direct_absorption_at_10_per_μm_eV": 2.96, "direct_absorption_at_589_nm_per_μm": 0, "efficiency_of_an_ideal_solar_cell_0.5_μm_thick_by_direct_absorption_percent": 5.0}, "ground_state": {"method": "r²SCAN+U", "program": "dft", "energy_above_hull_meV_per_atom": 0, "magnetic_order": "antiferromagnetic"}, "notes_on_the_results": {"notes": ["Every transition is moved up by 1.38 eV, which makes the least direct gap 2.80 eV, as in HSE06. That is also its band gap, to within 0.02 eV.", "The transition across r²SCAN+U's least direct gap is forbidden or nearly so: its Kane energy 2|p|²/m is under 0.01 eV. No transition at that point up to 3.0 eV higher has a mean Kane energy of 1 eV.", "The polarisations' onsets lie close together: their spread, from where one reaches 1 per μm to where all do, is 0.04 eV.", "Up to 10 eV, the mean ε₂, smoothed, has 5 peaks, of which the lowest in energy and the most prominent are 4.1 at 3.2 eV, 1.6 at 4.4 eV, 2.2 at 5.7 eV and 7.5 at 9.4 eV.", "Sunlight (AM1.5G) offers 3.2 mA/cm² above the band gap of 2.79 eV, of which a film 500 nm thick on a mirror, with no reflection at its front, absorbs 2.2. With only the radiative loss of a perfect absorber with that gap, a film's efficiency would be 5.0%.", "The remaining notes are on the crystal's structure and ground state.", "The crystal's structure is within 0.1 Å of space group C222.", "The crystal's relaxation began in space group P-4m2 with 28 atoms in the primitive cell, and didn't keep that symmetry."]}, "run_times": {"this_property": ["HSE06 single point with band energies (56 atoms, 16 k-points, bands at 6 k-points, spin-polarised): 4.6 min on 32 vCPUs (AMD EPYC).", "r²SCAN+U single point with independent-particle optics, 2 runs (56 atoms, 90 k-points, spin-polarised): 6.7 min (1 k-point for the optics, 148 empty bands) and 3.4 h (221 empty bands) on 16 vCPUs (AMD EPYC).", "Together these used 58 vCPU-hours."]}}